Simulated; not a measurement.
{"formula": "Y4CoCr3O12", "space_group": "P-1", "property": "phonon spectrum", "method": {"name": "harmonic phonons by finite displacements in r²SCAN+U", "program": "The DFT code for the forces and phonopy 4.13 for the interpolation, with our own scripts for the force constants and sums", "known_error": "In our tests of r²SCAN on magnetic insulators, mostly with a U, the highest optical frequency at Γ, without any longitudinal shift, was typically 1% from the measured one and at worst 35% (17 crystals), and the entropy, which lacks the spins' part, up to 22% too low (4)."}, "notes": ["The force constants are from frozen waves at 8 distinct wavevectors, on a superlattice that is at least 10 Å across.", "The LO–TO splitting is from Born charges and ε∞ found by perturbation theory with PBEsol+U, on the crystal as relaxed in PBEsol+U, with a U of 3.32 eV on Co and 2.8 eV on Cr, so the longitudinal modes and the highest frequency are less sure than the rest.", "The sums over the modes are given whether or not the crystal survives to each temperature, and leave out anharmonicity, thermal expansion and the spins' part.", "The forces are those of its calculated ferrimagnetic order at 0 K.", "An instability between the calculated wavevectors could be missed, as could a weak one to a uniform strain.", "The Debye temperature is that of a Debye spectrum with the same mean frequency, and can lie far from the usual one, which rests on the sound waves.", "The dispersion's lines are in the reciprocal axes of the conventional cell, and run from Γ up to the wave that doubles the primitive cell. A point with * is interpolated, which is least sure for the lowest branches, and can make a real mode imaginary. At ζ = 0 the longitudinal modes have their shift for that direction.", "Wavevectors q are in the reciprocal axes of the conventional cell.", "The remaining notes are on the crystal's structure and ground state.", "In our tests on oxides, the gap in r²SCAN with a U missed measured ones by 0.5 eV on average, and was about as often too wide as too narrow.", "r²SCAN+U can choose the wrong magnetic order, or give one to a crystal that really has none."], "structure": {"cell": {"a": 5.223, "b": 5.51, "c": 7.506, "alpha": 90.28, "beta": 90.11, "gamma": 90.1}, "sites": [["Y", "2i", 0.0164, 0.4309, 0.2478], ["Y", "2i", 0.4806, 0.9334, 0.2481], ["Co", "1a", 0, 0, 0], ["Cr", "1b", 0, 0, 0.5], ["Cr", "1e", 0.5, 0.5, 0], ["Cr", "1h", 0.5, 0.5, 0.5], ["O", "2i", 0.105, 0.9664, 0.7539], ["O", "2i", 0.1921, 0.7017, 0.0529], ["O", "2i", 0.1926, 0.6978, 0.4471], ["O", "2i", 0.3017, 0.197, 0.0531], ["O", "2i", 0.3065, 0.1976, 0.4462], ["O", "2i", 0.3969, 0.4658, 0.7505]], "relaxed_in": "r²SCAN+U (U = 2.3 eV on Co and 1 eV on Cr)", "starting_structure": "a guess, made by putting other elements into another crystal's structure, and relaxing or resizing it with learned potentials"}, "values": {"has_imaginary_modes": false, "highest_frequency_cm-1": 724, "optical_frequencies_at_gamma_cm-1": [114, 145, 150, 156, 172, 174, 182, 192, 194, 197, 208, 211, 219, 237, 257, 267, 283, 286, 304, 316, 329, 331, 332, 339, 342, 353, 363, 369, 379, 384, 387, 405, 415, 422, 435, 441, 466, 478, 483, 488, 496, 501, 518, 518, 522, 534, 543, 545, 550, 550, 568, 574, 575, 584, 630, 676, 712], "frequencies_at_zone_boundary_cm-1": {"q = (0, 0, 1/2)": [84, 84, 97, 97, 135, 143, 151, 157, 171, 174, 192, 194, 198, 206, 220, 221, 259, 261, 278, 284, 298, 299, 303, 310, 327, 327, 340, 344, 362, 370, 376, 379, 395, 396, 410, 411, 417, 418, 452, 470, 486, 488, 496, 499, 515, 519, 526, 530, 532, 542, 545, 547, 548, 564, 573, 576, 637, 686, 701, 717], "q = (1/2, 1/2, 0)": [103, 107, 125, 130, 131, 134, 142, 143, 161, 163, 200, 205, 208, 208, 228, 229, 256, 257, 258, 262, 271, 279, 284, 286, 306, 309, 328, 345, 363, 373, 395, 397, 399, 413, 416, 425, 435, 437, 445, 447, 470, 476, 484, 492, 516, 523, 532, 543, 545, 545, 548, 554, 563, 580, 586, 587, 625, 658, 679, 706], "q = (0, 1/2, 1/2)": [110, 110, 112, 117, 133, 135, 135, 141, 176, 180, 182, 187, 234, 236, 240, 246, 264, 267, 267, 274, 280, 282, 290, 293, 310, 314, 315, 318, 370, 373, 376, 384, 394, 398, 400, 405, 445, 452, 453, 454, 475, 478, 483, 492, 512, 521, 536, 541, 544, 548, 551, 560, 566, 569, 571, 585, 641, 695, 700, 724], "q = (1/2, 0, 0)": [112, 112, 120, 121, 126, 127, 149, 151, 160, 167, 191, 194, 207, 208, 252, 256, 257, 258, 259, 259, 276, 278, 304, 309, 315, 321, 339, 340, 349, 354, 368, 373, 399, 403, 415, 425, 430, 434, 452, 453, 469, 469, 477, 493, 504, 520, 530, 543, 549, 550, 562, 567, 570, 576, 581, 584, 638, 676, 694, 716], "q = (1/2, 1/2, 1/2)": [113, 114, 117, 119, 132, 133, 134, 138, 175, 179, 179, 182, 234, 237, 238, 241, 249, 254, 257, 263, 269, 275, 280, 286, 312, 318, 322, 328, 374, 374, 381, 389, 410, 412, 415, 418, 433, 435, 443, 445, 468, 474, 481, 487, 518, 523, 524, 540, 548, 555, 560, 562, 564, 568, 573, 591, 630, 682, 686, 708], "q = (0, 1/2, 0)": [115, 115, 118, 119, 145, 147, 154, 160, 168, 172, 172, 174, 186, 191, 250, 252, 256, 258, 261, 263, 293, 297, 300, 306, 310, 315, 323, 326, 355, 362, 378, 381, 391, 394, 421, 425, 425, 432, 469, 470, 476, 476, 479, 500, 515, 530, 534, 536, 541, 545, 558, 559, 568, 571, 573, 584, 635, 680, 697, 716], "q = (1/2, 0, 1/2)": [118, 124, 129, 132, 133, 138, 145, 150, 157, 160, 166, 168, 234, 236, 246, 249, 259, 265, 271, 273, 279, 284, 289, 294, 305, 308, 332, 338, 362, 363, 366, 368, 396, 401, 407, 411, 434, 439, 456, 456, 472, 475, 476, 487, 503, 519, 522, 543, 547, 558, 561, 564, 567, 576, 586, 590, 639, 692, 698, 720]}, "dispersion_cm-1": {"(ζ, 0, 0)": {"ζ = 0": [0, 0, 0, 114, 145, 150, 156, 173, 174, 182, 192, 194, 197, 211, 219, 237, 246, 258, 267, 283, 286, 304, 316, 330, 332, 335, 342, 350, 354, 364, 369, 383, 384, 387, 405, 415, 422, 437, 445, 467, 483, 488, 492, 501, 518, 518, 520, 533, 539, 543, 548, 550, 551, 572, 575, 584, 630, 670, 676, 712], "ζ = 1/4*": [61, 68, 114, 125, 126, 150, 157, 161, 165, 167, 176, 196, 211, 218, 225, 232, 248, 250, 265, 270, 290, 310, 316, 319, 322, 324, 331, 352, 356, 360, 368, 378, 385, 397, 412, 413, 429, 432, 449, 460, 478, 480, 485, 492, 505, 518, 530, 539, 545, 549, 551, 561, 563, 575, 577, 584, 634, 673, 684, 715], "ζ = 1/2": [112, 112, 120, 121, 126, 127, 149, 151, 160, 167, 191, 194, 207, 208, 252, 256, 257, 258, 259, 259, 276, 278, 304, 309, 315, 321, 339, 340, 349, 354, 368, 373, 399, 403, 415, 425, 430, 434, 452, 453, 469, 469, 477, 493, 504, 520, 530, 543, 549, 550, 562, 567, 570, 576, 581, 584, 638, 676, 694, 716]}, "(0, ζ, 0)": {"ζ = 0": [0, 0, 0, 114, 145, 150, 158, 172, 174, 182, 192, 194, 197, 208, 212, 219, 254, 258, 267, 283, 288, 304, 316, 329, 332, 332, 339, 342, 353, 363, 369, 380, 387, 387, 405, 422, 434, 441, 456, 467, 483, 484, 488, 501, 515, 518, 521, 524, 534, 543, 545, 550, 567, 571, 575, 584, 630, 676, 679, 712], "ζ = 1/4*": [65, 67, 102, 121, 142, 148, 158, 165, 169, 173, 180, 191, 200, 203, 226, 233, 241, 245, 271, 280, 292, 303, 305, 318, 322, 326, 336, 340, 348, 370, 374, 377, 386, 390, 412, 421, 430, 436, 464, 470, 479, 480, 488, 497, 518, 520, 527, 531, 532, 544, 555, 559, 566, 568, 575, 584, 633, 677, 687, 715], "ζ = 1/2": [115, 115, 118, 119, 145, 147, 154, 160, 168, 172, 172, 174, 186, 191, 250, 252, 256, 258, 261, 263, 293, 297, 300, 306, 310, 315, 323, 326, 355, 362, 378, 381, 391, 394, 421, 425, 425, 432, 469, 470, 476, 476, 479, 500, 515, 530, 534, 536, 541, 545, 558, 559, 568, 571, 573, 584, 635, 680, 697, 716]}, "(0, 0, ζ)": {"ζ = 0": [0, 0, 0, 114, 145, 150, 156, 172, 174, 182, 194, 196, 204, 208, 219, 236, 246, 257, 267, 283, 286, 304, 316, 329, 332, 332, 339, 342, 360, 368, 377, 380, 385, 387, 405, 415, 422, 435, 442, 478, 483, 488, 496, 501, 503, 518, 518, 522, 535, 543, 550, 550, 558, 569, 574, 575, 630, 676, 685, 712], "ζ = 1/4*": [44, 50, 83, 111, 134, 143, 151, 165, 175, 182, 190, 197, 205, 210, 212, 234, 253, 263, 273, 281, 286, 297, 313, 325, 328, 329, 335, 351, 361, 369, 376, 380, 384, 394, 408, 412, 421, 427, 446, 474, 486, 488, 495, 500, 512, 518, 519, 523, 536, 539, 547, 549, 559, 568, 569, 575, 634, 681, 692, 715], "ζ = 1/2": [84, 84, 97, 97, 135, 143, 151, 157, 171, 174, 192, 194, 198, 206, 220, 221, 259, 261, 278, 284, 298, 299, 303, 310, 327, 327, 340, 344, 362, 370, 376, 379, 395, 396, 410, 411, 417, 418, 452, 470, 486, 488, 496, 499, 515, 519, 526, 530, 532, 542, 545, 547, 548, 564, 573, 576, 637, 686, 701, 717]}}, "density_of_states": {"bin_width_cm-1": 40, "percent_of_modes": [0, 1, 4, 9, 7, 5, 9, 8, 5, 8, 7, 7, 6, 10, 7, 2, 1, 4, 0]}, "mean_frequency_cm-1": 371, "mean_frequency_by_element_cm-1": {"Y": 186, "Co": 316, "Cr": 329, "O": 448}, "debye_temperature_of_the_mean_frequency_K": 712, "widest_gap_cm-1": 34, "branch_groups": [{"branches": 56, "range_cm-1": [0, 591], "kinetic_energy_percent": {"O": 58, "Y": 21, "Cr": 16}}, {"branches": 1, "range_cm-1": [625, 641], "kinetic_energy_percent": {"O": 92}}, {"branches": 3, "range_cm-1": [658, 724], "kinetic_energy_percent": {"O": 92}}], "zero_point_energy_meV_per_atom": 69.0, "vibrational_free_energy_meV_per_atom": {"50 K": 69, "100 K": 68, "200 K": 61, "298 K": 47, "600 K": -31, "1000 K": -191}, "vibrational_entropy_J_per_K_mol_atoms": {"50 K": 0.6, "100 K": 3.2, "200 K": 10.3, "298 K": 17.0, "600 K": 31.9, "1000 K": 44.1}, "isochoric_heat_capacity_J_per_K_mol_atoms": {"50 K": 1.8, "100 K": 6.4, "200 K": 14.5, "298 K": 18.8, "600 K": 23.1, "1000 K": 24.3}, "isochoric_specific_heat_at_298_K_J_per_g_K": 0.494, "mean_on_site_force_constant_N_per_m": {"Y": 224, "Co": 399, "Cr": 379, "O": 208}, "rms_displacement_along_one_axis_at_298_K_Å": {"Y": 0.063, "Co": 0.051, "Cr": 0.053, "O": 0.07}, "rms_displacement_along_one_axis_at_0_K_Å": {"Y": 0.035, "Co": 0.033, "Cr": 0.034, "O": 0.053}, "rms_displacement_by_axis_at_298_K_Å": {"Y": {"a": 0.064, "b": 0.06, "c": 0.065}, "Co": {"a": 0.052, "b": 0.052, "c": 0.05}, "Cr": {"a": 0.053, "b": 0.053, "c": 0.052}, "O": {"a": 0.07, "b": 0.069, "c": 0.071}}}, "ground_state": {"method": "r²SCAN+U", "program": "dft", "energy_above_hull_meV_per_atom": 4, "magnetic_order": "ferrimagnetic"}, "notes_on_the_results": {"notes": ["The optical frequencies at Γ are without the shift of the longitudinal modes, which takes none above the highest.", "The zone's boundary is listed only where a wave doubles the cell. The softest mode there has 55% of its kinetic energy on Y, 23% on O and 23% on Cr, and moves the atoms mostly along a."]}, "run_times": {"this_property": ["r²SCAN+U single point, 289 runs (spin-polarised): from 49 s (20 atoms, 128 k-points) to 5.1 min (40 atoms, 64 k-points) on 16 vCPUs, summing to 13 h.", "PBEsol+U single point (20 atoms, 48 k-points, spin-polarised): 26 s on 4 vCPUs (AMD EPYC).", "PBEsol+U single point (20 atoms, 192 k-points, spin-polarised): 29 s on 16 vCPUs (AMD EPYC).", "PBEsol+U relaxation (20 atoms, 48 k-points, spin-polarised, 5 steps): 18 s on 16 vCPUs (AMD EPYC).", "PBEsol+U single point with band energies, 2 runs (20 atoms, 192 k-points, spin-polarised): 29 s (bands at 52 k-points) and 39 s (bands at 154 k-points) on 16 vCPUs (AMD EPYC).", "PBEsol+U DFPT permittivity and Born charges with their ground state (20 atoms, 72 k-points, further k-points of its own for the field's response, spin-polarised): 3.6 min on 16 vCPUs (Intel Xeon).", "phonopy, phonon spectrum and thermal properties from given force constants (20 atoms): 29 s on 4 vCPUs (Intel Xeon).", "phonopy, phonon density of states from given force constants (20 atoms): 14 s on 4 vCPUs (Intel Xeon).", "phonopy, phonon dispersion from given force constants (20 atoms): 2 s on 4 vCPUs (Intel Xeon).", "Together these used 205 vCPU-hours."]}}